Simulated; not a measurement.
{"property": "capture of carriers at a defect's level", "host": "β-Ga₂O₃", "formula": "Ga2O3", "space_group": "C2/m", "defect": "C on a site of O next to Mg on a site of Ga", "symbol": "C_O–Mg_Ga", "level": "(0/-1)", "lies_on": "site 2 of Ga's 2 kinds (6 O at a mean 2.00 Å in the crystal) and site 3 of O's 3 kinds (3 Ga at a mean 1.87 Å in the crystal)", "series": ["Capture at the levels of C_O–Mg_Ga in β-Ga₂O₃", "Capture at the (0/-1) level of C_O in β-Ga₂O₃, alone and with a neighbouring defect", "Capture at the (0/-1) level of Mg_Ga in β-Ga₂O₃, alone and with a neighbouring defect"], "method": "Every value is calculated by DFT, and not measured, in our plane-wave PAW DFT code. Each is under its method's name: the screened hybrid HSE06; DD-r²SCAN, which is r²SCAN with a share of 1/ε∞ = 0.265 of unscreened exact exchange; the middle-range hybrid HISS; or plain r²SCAN, whose gap is too narrow. The cell has 170 sites, on r²SCAN's lattice, with one mean-value k-point and smooth cutoffs centred on 510 eV (HSE06 and HISS) and 540 eV (DD-r²SCAN and r²SCAN). Each charge's start came from a search of many sites, shapes and spins in r²SCAN and HSE06, on an earlier build. HSE06 relaxed those starts. To find two states that a downhill path joins, one charge's structure is then given the other charge and relaxed. Each method relaxed both states at those spins, and followed each along the line through the minima, with closed shells kept unpolarised. Lower electronic states were searched for at both minima's structures, and not at the other points. The points take a looser SCF tolerance than the default, which moved a test's energy by under 0.2 meV. Where the carrier leaves its orbital on the defect, the difference of the two curves is extended as a straight line. Levels have Kumagai and Oba's correction (Phys. Rev. B 89, 195205), and count from that method's own band edges. The ions beyond the cell are added, as a second vibration that a point charge displaces, to the relaxation energies, Huang–Rhys factors, light, barriers and cross-sections. Cross-sections follow Alkauskas, Yan and Van de Walle (Phys. Rev. B 90, 075202), on each method's anharmonic curves. All take HSE06's electron–phonon coupling with the bands within 26 meV of the edge, uncorrected for the cell's charge, and a point charge's Sommerfeld factor at HSE06's harmonic mean mass. That analysis is by our own code. There is no spin–orbit coupling, dispersion term, vibrational entropy or narrowing of the gap by vibrations.", "lab_check": {"result": "This kind missed most of the marks that were set before it was compared with measurements. Only its levels passed. The figures are HSE06's, mostly for Si, Ge and GaN, and no gate oxide or silicon nitride was checked.", "levels": "Passed in HSE06 and DD-r²SCAN, and missed in the other two. 55 of 57 were found, and missed by 0.13 eV on average (10% of the gap), and by up to 0.67. DD-r²SCAN's missed by 0.13, HISS's by 0.18 and r²SCAN's by 0.28. Differences within a host missed by 0.14 eV, which is 90% of their mean size, though those over 0.2 eV had the right sign in 93% of pairs. The only three in oxides (Ga₂O₃ and ZnO) were all about 0.4 eV too shallow (34 to 71% of their depth). HSE06's gaps of GaN and AlN are 8% too narrow, and the other hybrids' 5 to 16% too wide. Oxides' gaps may be further off.", "relaxation_energies": "Missed. 20 were too large by 0.17 eV on average (53% of the measured mean), as an offset and not a factor, and the other hybrids' were larger still. In GaN about 0.07 eV of that comes from how the measured ones are defined. Changes within a host were good to 28%, and those over 0.1 eV had the right sign in 96% of pairs. Ten phonon energies were 37% too low, largely as they leave out the ions beyond the cell.", "light": "Missed. All 16 energies were too low, by 0.45 eV on average (17%; DD-r²SCAN's missed by 12% and HISS's by 11%) and by up to 1.3 in ZnO, though changes over 0.2 eV within a host all had the right sign. Ten widths in GaN were within 11% on average, but their order was unreliable.", "cross_sections": "Missed badly. 30 of 44 got a value. The 16 that release under three times their relaxation energy were off by a median factor of 10, and by up to 10⁵. The other 14 were off by a median factor of about 6,000, and by up to 10¹⁰ or more, nearly all too low, as were all 7 at attractive centres.", "barriers": "Missed. The cross-sections' own had a value for only 11, which missed by 0.02 eV on average, or as much as their size. Of the 16 classical barriers on the curves, 8 were under 0.1 eV, and the rest were 0.12 to 2.3 eV. So a high barrier or a small cross-section here doesn't show that the real capture is slow."}, "known_error": "A random sample, of 69 levels of 25 defects, was repeated in HSE06 in a cell about twice as large, at one k-point. In gaps over 2 eV the levels moved by 0.3% of the gap on average, the relaxation energies by 1.5% of their mean and the barriers by 5% of theirs. In narrower gaps those were 1.3%, 7% and 27%, the last mostly in a few cases. Cross-sections typically moved under twofold, but at worst by over 10⁵ (in Ge). By the later, fuller set of those repeats, about one in nine distances between the minima, and one in seven Huang–Rhys factors, moved by 10% or more. Searching 26 crossings in all coordinates changed their barriers by about 20% of their mean, and lowered 5 by over 0.1 eV. In a small cell, VASP's HSE06 repeated 172 sums of the two relaxation energies to 0.3% of their mean in the wider gaps, and to 0.5% in the narrower. In one more it ended in another electronic state, and was 55% higher. A barrier that rests on an extended curve is rough. Searching 61 defects again, with three times the random moves, found a lower state at 7 of their 183 stable charges (4%).", "definitions": "Q is the mass-weighted distance along the straight line from the higher charge's minimum (x = 0) to the lower's (x = 1). A charge's relaxation energy is its energy at the other's structure above its own minimum. Its phonon energy is from the cell's curvature along Q about that minimum, and its Huang–Rhys factor counts the phonons in its relaxation. A barrier on the curves is the least classical energy at which the two states meet, with the carrier at its band's edge. Tunnelling or a crossing off the line can make a real activation energy far lower, and a repulsive centre's field adds to it. Marcus's is (released − λ)²/4λ, for the mean relaxation energy λ, where the two are within twofold. A capture is inverted if it releases more than the final charge's relaxation energy. Light's energies are vertical ones, between the level and that band's edge. They're given where they lie in the gap and both charges keep the carrier on the defect, and don't show that it glows. A width is at half height, for a Gaussian. It takes one vibration along the line for all those in the cell, and so is narrower than they would give wherever soft and stiff ones both take part. A cross-section is for direct capture by many phonons alone, into one final structure, and is the coefficient over √(3kT/m), with the density-of-states mass. It leaves out capture through excited or hydrogen-like states, other vibrations, Auger capture and light, so a real one can be far larger. The carrier is taken to be in its band, though many oxides trap holes by themselves. A host's atom between the sites, with an empty site beside it, has sometimes just swung aside by about 1 Å, with its bonds whole. A small v is a vacancy.", "notes_with_values_in_HSE06_unless_they_name_another_method": ["In this host HSE06 traps a hole with no defect, about 0.24 eV from its band's edge. So a defect binds one only by as much as its level is deeper than that.", "Some of these results are doubtful; see the notes after them."], "band_gap_eV": {"HSE06": 4.21, "DD-r²SCAN": 5.54, "HISS": 5.39, "r²SCAN": 3.02}, "level_above_valence_band_eV": {"HSE06": 3.34, "DD-r²SCAN": 4.18, "HISS": 4.09, "r²SCAN": 2.5}, "distance_between_the_minima_u½Å": {"HSE06": 2.14, "DD-r²SCAN": 2.13, "HISS": 2.12, "r²SCAN": 2.17}, "longest_move_of_an_atom_Å": {"HSE06": 0.19, "DD-r²SCAN": 0.21, "HISS": 0.19, "r²SCAN": 0.22}, "part_of_each_relaxation_energy_from_ions_beyond_the_cell_eV": 0.3, "states": [{"charge": 0, "net_spin_μB": 1, "structure_in_HSE06": "One C lies 0.77 Å from a 3-fold site of O, with 1 O at 1.45 Å, 2 Ga at 1.95 to 1.96 Å and 1 Mg at 2.35 Å. One Mg lies on a 6-fold site of Ga, with 5 O at 1.98 to 2.16 Å and 1 C at 2.35 Å. Those two atoms are 2.35 Å apart.", "relaxation_energy_eV": {"HSE06": 1.3, "DD-r²SCAN": 1.4, "HISS": 1.41, "r²SCAN": 1.26}, "phonon_energy_meV": {"HSE06": 44, "DD-r²SCAN": 47, "HISS": 47, "r²SCAN": 45}, "Huang_Rhys_factor": {"HSE06": 26.0, "DD-r²SCAN": 27.0, "HISS": 27.0, "r²SCAN": 25.0}}, {"charge": -1, "net_spin_μB": 0, "structure_in_HSE06": "One C lies 0.61 Å from a 3-fold site of O, with 1 O at 1.64 Å, 2 Ga at 1.91 Å and 1 Mg at 2.12 Å. One Mg lies on a 6-fold site of Ga, with 5 O at 2.03 to 2.22 Å and 1 C at 2.12 Å. Those two atoms are 2.12 Å apart.", "relaxation_energy_eV": {"HSE06": 1.3, "DD-r²SCAN": 1.38, "HISS": 1.4, "r²SCAN": 1.23}, "phonon_energy_meV": {"HSE06": 43, "DD-r²SCAN": 44, "HISS": 45, "r²SCAN": 41}, "Huang_Rhys_factor": {"HSE06": 27.0, "DD-r²SCAN": 28.0, "HISS": 28.0, "r²SCAN": 27.0}}], "electron_capture": {"reaction": "C_O–Mg_Ga(0) + e⁻ → C_O–Mg_Ga(-1)", "centre": "neutral", "energy_released_eV": {"HSE06": 0.87, "DD-r²SCAN": 1.36, "HISS": 1.3, "r²SCAN": 0.52}, "barrier_on_the_curves_eV": {"HSE06": 0.04, "DD-r²SCAN": 0.0, "HISS": 0.0}, "Marcus's_barrier_eV": {"HSE06": 0.04, "DD-r²SCAN": 0.0, "HISS": 0.0, "r²SCAN": 0.1}, "absorbed_light_that_frees_the_carrier_eV": {"HSE06": 2.16, "DD-r²SCAN": 2.76, "HISS": 2.71, "r²SCAN": 1.78}, "doubts_on_the_cross_section": "With the coupling at C_O–Mg_Ga(0) instead, HSE06 gives 9.4e-15 cm².", "direct_multiphonon_cross_section_at_300_K_cm²": {"HSE06": 4.3e-16, "DD-r²SCAN": 1.7e-15, "HISS": 1.5e-15, "r²SCAN": 3.1e-17}, "its_range_among_the_hybrids_in_decades": 0.6, "in_HSE06": {"coupling_eV_per_u½Å": 0.019, "coupling_taken_at": "C_O–Mg_Ga(-1)", "Sommerfeld_factor_at_300_K": 1.0, "coefficient_at_300_K_cm³_per_s": 9.7e-09, "cross_section_cm²": {"150 K": 5.1e-16, "450 K": 3.9e-16}, "its_activation_energy_near_300_K_eV": -0.01}}, "hole_capture": {"reaction": "C_O–Mg_Ga(-1) + h⁺ → C_O–Mg_Ga(0)", "centre": "attractive", "energy_released_eV": {"HSE06": 3.34, "DD-r²SCAN": 4.18, "HISS": 4.09, "r²SCAN": 2.5}, "barrier_rests_on_an_extended_curve_in": "r²SCAN", "Marcus's_barrier_eV": {"HSE06": 0.8, "DD-r²SCAN": 1.4, "HISS": 1.29, "r²SCAN": 0.32}, "emitted_light_eV": {"HSE06": 2.05, "DD-r²SCAN": 2.78, "HISS": 2.68, "r²SCAN": 1.24}, "its_width_at_0_K_eV": {"HSE06": 0.59, "DD-r²SCAN": 0.62, "HISS": 0.63, "r²SCAN": 0.57}, "doubts_on_the_cross_section": "An attractive centre often captures much faster through its hydrogen-like states.", "direct_multiphonon_cross_section_at_300_K_cm²": {"HSE06": 3.8e-23, "DD-r²SCAN": "under 1e-24", "HISS": "under 1e-24", "r²SCAN": 2.1e-18}, "in_HSE06": {"coupling_eV_per_u½Å": 0.0037, "coupling_taken_at": "C_O–Mg_Ga(0)", "Sommerfeld_factor_at_300_K": 28.0, "coefficient_at_300_K_cm³_per_s": 2.3e-16, "cross_section_cm²": {"150 K": 6.1e-24, "450 K": 4.3e-22}, "its_activation_energy_near_300_K_eV": 0.13}}, "agreement_between_methods": {"the_level_lies": {"in the gap's upper half": "HSE06, DD-r²SCAN, HISS and r²SCAN"}, "the_lower_barrier_on_the_curves_is": {"the electron's": "HSE06, DD-r²SCAN, HISS and r²SCAN"}, "the_electron's_capture_is": {"not inverted": "HSE06, DD-r²SCAN, HISS and r²SCAN"}, "the_hole's_capture_is": {"inverted": "HSE06, DD-r²SCAN, HISS and r²SCAN"}, "range_of_λ_among_the_hybrids_as_percent_of_its_mean": 8}, "atoms_in_HSE06": {"orbital_that_takes_the_carrier": "By Löwdin's projections at x = 0.5 and one k-point, which can make like atoms differ, it has 68% on C1 (mostly p), and 1% on the half of the atoms that is furthest from the defect.", "bonds_and_near_distances_that_change_most_Å_from_0_to_-1": ["C1–Mg1 2.348 → 2.116", "C1–O1 1.452 → 1.636", "Ga4–O1 2.270 → 2.124", "O5–Mg1 2.155 → 2.215", "O6–Mg1 2.158 → 2.215", "Ga3–O1 2.008 → 1.961"], "columns": "atom | place at x = 0, in Å from the defect's middle | move to x = 1, in Å | moments at x = 0 and 1, in μB | Bader charges likewise", "nearest_atoms": ["C1 | 1.16 0.00 -0.20 | -0.14 0.00 0.13 | 0.60 0.00 | -0.47 -1.00", "Mg1 | -1.16 0.00 0.20 | 0.07 0.00 -0.02 | 0.07 0.00 | 1.74 1.73", "O1 | 1.33 0.00 -1.65 | 0.06 0.00 -0.03 | 0.08 0.00 | -1.24 -1.20", "Ga1 | 1.88 -1.57 0.71 | 0.01 0.07 0.01 | 0.04 0.00 | 1.80 1.74", "Ga2 | 1.87 1.56 0.72 | 0.01 -0.07 0.01 | 0.04 0.00 | 1.80 1.74", "O2 | -1.32 1.58 1.39 | -0.09 0.02 0.00 | 0.01 0.00 | -1.41 -1.40", "O3 | -1.32 -1.58 1.39 | -0.09 -0.02 0.00 | 0.01 0.00 | -1.41 -1.40", "O4 | -3.00 0.00 -0.55 | 0.03 0.00 -0.02 | 0.00 0.00 | -1.41 -1.40", "O5 | -0.90 1.60 -1.22 | -0.02 0.06 -0.05 | 0.02 0.00 | -1.38 -1.37", "O6 | -0.89 -1.60 -1.22 | -0.02 -0.06 -0.05 | 0.02 0.00 | -1.38 -1.37", "Ga3 | 0.43 -1.60 -2.46 | 0.04 0.04 0.04 | 0.01 0.00 | 1.96 1.96", "Ga4 | 3.59 -0.01 -1.84 | -0.08 0.01 0.03 | 0.01 0.00 | 2.02 2.03"]}, "curves_in_HSE06": {"columns": "x | Q in u½Å | the cell's energy in eV above its own minimum, of C_O–Mg_Ga(0) | of C_O–Mg_Ga(-1). Brackets mark a point that the curve leaves out, as one charge's electrons are changing their state there or before it, and a dash one that wasn't obtained.", "points": ["-1.50 | -3.20 | 2.592 | –", "-1.11 | -2.37 | 1.405 | (3.583)", "-0.73 | -1.57 | 0.608 | (2.714)", "-0.37 | -0.78 | 0.147 | 1.828", "0.00 | 0.00 | 0.000 | 1.006", "0.25 | 0.54 | 0.066 | 0.567", "0.50 | 1.07 | 0.259 | 0.252", "0.75 | 1.61 | 0.573 | 0.063", "1.00 | 2.14 | 1.000 | 0.000", "1.37 | 2.94 | 1.838 | 0.141", "1.77 | 3.79 | 2.964 | 0.606", "2.16 | 4.63 | 4.298 | 1.411", "2.56 | 5.49 | (5.680) | 2.617"]}, "host_crystal": {"primitive_cell_Å": ["0.0000 3.0398 0.0000", "-1.3888 0.0000 5.6410", "6.1283 -1.5199 0.0022"], "supercell_matrix": [[-2, -2, -1], [-4, 1, 0], [1, -1, -2]], "nearest_image_Å": 12.6, "means_over_directions_in_r²SCAN": {"optical_permittivity": 3.78, "static_permittivity": 11.0, "mean_longitudinal_optical_phonon_meV": 80}, "masses_of_one_band_and_valley_in_HSE06": {"electron": {"density_of_states": 0.27, "harmonic_mean": 0.27}, "hole": {"density_of_states": 3.7, "harmonic_mean": 3.6}}}, "notes_on_the_results": {"notes_with_values_in_HSE06_unless_they_name_another_method": ["In the search for starts this pair at -1 lay above its separated parts at every Fermi level, so there it isn't bound, and would last only while they can't move.", "When the lowest C_O–Mg_Ga(0) was given an electron, it relaxed to a state 0.88 eV above the lowest C_O–Mg_Ga(-1), which lies on site 2 of Ga's 2 kinds (6 O at a mean 2.00 Å in the crystal) and site 3 of O's 3 kinds (3 Ga at a mean 1.87 Å in the crystal)."]}, "run_times": ["HSE06 relaxation and search for lower electronic states in our DFT code, 4 runs (170 atoms): 24 to 36 s each on one H100.", "HSE06 in our DFT code: both charges' relaxations, the points of both curves, and the searches for lower electronic states (170 atoms): 254 s on one H100.", "HSE06 relaxation of the perfect supercell, and band edges in the primitive cell, in our DFT code (170 atoms): 19 s on one H200.", "HSE06 electron–phonon couplings with the band edges in our DFT code (170 atoms): 170 s on one H100.", "DD-r²SCAN in our DFT code: both charges' relaxations, the points of both curves, and the searches for lower electronic states (170 atoms): 257 s on one H100.", "DD-r²SCAN relaxation of the perfect supercell, and band edges in the primitive cell, in our DFT code (170 atoms): 17 s on one H200.", "HISS in our DFT code: both charges' relaxations, the points of both curves, and the searches for lower electronic states (170 atoms): 274 s on one H100.", "HISS relaxation of the perfect supercell, and band edges in the primitive cell, in our DFT code (170 atoms): 51 s on one H200.", "r²SCAN in our DFT code: both charges' relaxations, the points of both curves, and the searches for lower electronic states (170 atoms): 1,085 s on 32 vCPUs (Intel Xeon 6975P-C).", "r²SCAN relaxation of the perfect supercell, and band edges in the primitive cell, in our DFT code (170 atoms): 20 s on 32 vCPUs (AMD EPYC)."]}